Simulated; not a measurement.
{"formula": "PaCBr", "space_group": "C2/m", "property": "magnetic ground state among collinear orders", "method": {"name": "r²SCAN+rVV10", "program": "dft", "known_error": "On compounds of Ce, Yb and the actinides in our tests, it told rightly whether a magnet has a net moment or is an antiferromagnet in 29 of 41, and gave moments to 30 of 43 that have no magnetic order. Its competing phases and elements may have used any of our builds. Put on one zero, their energies agreed within 0.13 meV per atom in nine of ten, but about one magnetic run in fifty ended in another state."}, "notes": ["The moments are spins alone, and a site's is that within a sphere whose radius is about 0.4 of its atom's shortest bond.", "The values with spin–orbit coupling rest on a further run, with no atom moved and the spins started along c. All the others leave it out.", "Few compounds of Pa have been made, so a missing competing phase is likelier than usual.", "A partly filled 5f shell has several states in r²SCAN, and a calculation can end in one that is up to 0.1 eV per atom above the lowest, with another gap and another ranking of the magnetic orders. In our tests, r²SCAN's volumes for metals with moments on uranium, plutonium or americium ran from 6% too small to 15% too large.", "DFT can miss strong correlation in the 5f bands of protactinium, so the real states at the Fermi level may be quite different.", "Without a U, r²SCAN+rVV10 can turn an insulating oxide or halide with moments into a metal."], "caution": "Some of these results are doubtful; see the notes after them.", "structure": {"cell": {"a": 7.278, "b": 3.628, "c": 9.844, "beta": 93.81}, "sites": [["Pa", "4i", 0.1474, 0, 0.1373], ["C", "4i", 0.4239, 0, 0.0421], ["Br", "4i", 0.1659, 0, 0.6588]], "relaxed_in": "r²SCAN+rVV10", "starting_structure": "a calculated one from the Alexandria database"}, "values": {"magnetic_order": "antiferromagnetic", "kind_of_order_is_decided_in_this_method": true, "net_moment_μB_per_formula_unit": 0.0, "site_moments_μB": {"Pa": [0.41, -0.41]}, "with_spin_orbit": {"sizes_of_spin_moments_μB": {"Pa": 0.35}}, "without_it_on_the_same_k_points": {"sizes_of_spin_moments_μB": {"Pa": 0.41}}, "list_of_orders": [{"order": "the ground state's order (spins opposed in all of the Pa–Pa pairs at 3.23 Å, all at 3.64 Å, none at 3.69 Å and none at 7.40 Å)", "energy_meV_per_magnetic_atom": -1.6}, {"order": "parallel spins (0.2 μB on Pa)", "energy_meV_per_magnetic_atom": 0}, {"order": "spins opposed in none of the Pa–Pa pairs at 3.23 Å, none at 3.64 Å, none at 3.69 Å and all at 7.40 Å (0.2 μB on Pa)", "energy_meV_per_magnetic_atom": 0.0}, {"order": "spins opposed in none of the Pa–Pa pairs at 3.23 Å, all at 3.64 Å, none at 3.69 Å and none at 7.40 Å (0.2 μB on Pa)", "energy_meV_per_magnetic_atom": 0.2}]}, "ground_state": {"method": "r²SCAN+rVV10", "program": "dft", "energy_above_hull_meV_per_atom": 0}, "notes_on_the_results": {"notes": ["By their coarse meshes of k-points, the list's energies can be several meV off.", "The moments on protactinium are the spins alone, without the orbital moment, which opposes the spin and is usually as large or larger. The real moments on protactinium, and their order, may be quite different, and in many such metals they vanish.", "Spins are opposed in all of the Pa–Pa pairs at 3.34 Å and in none at 3.63 Å. The spins form (001) layers 2.7 to 7.1 Å apart, two up and two down. DFT often gives a metal weak moments that the real one lacks, so this one's may not be real.", "This is the lowest state found from 16 collinear starts. The list's distances and energies, per Pa, are from rougher runs with fewer k-points, on the structure relaxed from parallel spins. With the two compared states relaxed and with the full k-points, this state lies 15.2 meV per Pa below parallel spins. The list leaves out further states, from +0.2 up.", "This order ends lower than in the list, after a relaxation that strains the crystal by up to 1.6%."]}}